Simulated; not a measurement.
{"formula": "Mn5CuAl6", "space_group": "Cmmm", "property": "relaxed structure and formation energy", "method": {"name": "r²SCAN", "program": "dft", "known_error": "On magnetic metals in our tests, it missed measured formation enthalpies by 0.08 eV per atom and volumes by 2% on average. Its competing phases and elements may have used any of our builds. Put on one zero, their energies agreed within 0.13 meV per atom in nine of ten, but about one magnetic run in fifty ended in another state."}, "notes": ["The hull is built from a list of measured and predicted phases of these elements, in the same method. Most of those were relaxed by a learned potential and then loosely by DFT, which in a few left the potential's cell as it was.", "In our tests the cohesive energies of 22 transition metals missed by 0.4 eV per atom on average, and a compound carries its elements' errors in proportion.", "The states at the Fermi level are averaged over about 0.1 eV.", "A label such as Mn1 counts that element's sites, in the structure's order.", "The formation energy is relative to antiferromagnetic δ-Mn (lower in r²SCAN than its usual form), fcc Cu and fcc Al.", "Our list of phases has no other structure of this formula, so none was compared.", "r²SCAN can give a metal moments that are too large, or that the real one lacks, and can choose the wrong order.", "r²SCAN's large moments on Mn made several metals' volumes over 5% too large in our tests."], "caution": "Some of these results are doubtful; see the notes after them.", "structure": {"cell": {"a": 3.929, "b": 11.85, "c": 7.086}, "sites": [["Mn", "2a", 0, 0, 0], ["Mn", "4i", 0, 0.3346, 0], ["Mn", "4j", 0, 0.3316, 0.5], ["Cu", "2d", 0, 0, 0.5], ["Al", "4l", 0, 0.5, 0.2537], ["Al", "8n", 0, 0.167, 0.2504]], "relaxed_in": "r²SCAN", "before_relaxation": {"source": "a calculated one from the Alexandria database", "space_group": "Cmmm", "cell": {"a": 4.246, "b": 12.779, "c": 5.731}, "sites": [["Mn", "2a", 0, 0, 0], ["Mn", "4i", 0, 0.3382, 0], ["Mn", "4j", 0, 0.3304, 0.5], ["Cu", "2d", 0, 0, 0.5], ["Al", "4l", 0, 0.5, 0.2463], ["Al", "8n", 0, 0.1691, 0.2396]]}}, "values": {"formation_energy_eV_per_atom": -0.3, "energy_above_hull_meV_per_atom": 11, "cohesive_energy_eV_per_atom": 3.77, "band_gap_eV": 0.0, "states_at_fermi_level_per_eV_per_atom": 0.38, "unenhanced_sommerfeld_coefficient_mJ_per_K2_per_mol_of_atoms": 0.89, "density_g_per_cm3": 5.03, "volume_Å3_per_atom": 13.75, "magnetic_order": "ferrimagnetic", "kind_of_order_is_decided_in_this_method": true, "net_moment_μB_per_formula_unit": 2.83, "dimensions_of_bonding": 3, "is_polar": false, "nearest_neighbours_Å": {"Cu–Al": 2.63, "Mn–Al": 2.63}, "neighbours": {"Mn1": "8 Al at 2.66 Å and 4 Mn at 2.78 Å [cuboctahedron]", "Mn2": "8 Al (4 at 2.65 and 4 at 2.66 Å) and 4 Mn (2 at 2.78 and 2 at 2.81 Å) [cuboctahedron]", "Mn3": "8 Al (2 at 2.63, 4 at 2.64 and 2 at 2.65 Å), 2 Mn at 2.76 Å and 2 Cu at 2.80 Å [cuboctahedron]", "Cu": "8 Al (4 at 2.63 and 4 at 2.65 Å) and 4 Mn at 2.80 Å [cuboctahedron]", "Al1": "2 Cu at 2.63 Å, 6 Mn (2 at 2.65 and 4 at 2.66 Å) and 4 Al at 2.79 Å [cuboctahedron]", "Al2": "7 Mn at 2.63 to 2.66 Å, 1 Cu at 2.65 Å and 4 Al (2 at 2.78 and 2 at 2.79 Å) [cuboctahedron]"}, "shortest_distances_of_other_pairs_Å": {"Cu–Cu": 3.93}, "lowest_mixture_of_other_formulas": [{"formula": "MnAl", "space_group": "P4/mmm", "share_of_atoms": 0.667, "formation_energy_eV_per_atom": -0.324, "structure_is_from": "the Materials Project"}, {"formula": "MnCuAl2", "space_group": "P4/mmm", "share_of_atoms": 0.333, "formation_energy_eV_per_atom": -0.283, "structure_is_from": "the Materials Project"}], "energy_above_that_mixture_meV_per_atom": 11}, "notes_on_the_results": {"notes": ["DFT reaches this structure both by itself and after a learned potential has taken the relaxation's first steps. No distortion of lower symmetry was looked for, except any that an order of spins or orbitals brings, so the crystal may be unstable against one.", "The crystal's relaxation moved far from the starting structure."]}, "run_times": {"relaxation_and_ground_state": ["The learned potential PET-OMat, first guess at the structure, which DFT may not use (12 atoms): 12 s on 4 vCPUs (AMD EPYC).", "r²SCAN single point, 9 runs (12 atoms): from 12 s (72 k-points, spin-polarised) to 32 s (270 k-points, spin-polarised, light settings) on 4 vCPUs (AMD EPYC), summing to 2.8 min.", "r²SCAN single point, 41 runs (spin-polarised): from 6 s (12 atoms, 300 k-points, light settings) to 32 s (24 atoms, 144 k-points, light settings) on 16 vCPUs (AMD EPYC), summing to 12 min.", "r²SCAN relaxation, 7 runs (spin-polarised): from 6 s (12 atoms, 96 k-points, 2 steps) to 55 s (24 atoms, 120 k-points, 12 steps) on 16 vCPUs (AMD EPYC), summing to 2.6 min.", "r²SCAN single point with band energies (12 atoms, 540 k-points, bands at 244 k-points, spin-polarised): 24 s on 16 vCPUs (AMD EPYC).", "Together these used 4.1 vCPU-hours."]}}